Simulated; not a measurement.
{"formula": "C5H2N2O6U", "space_group": "C2/c", "property": "effective masses", "method": {"name": "r²SCAN+rVV10 without spin–orbit coupling or phonons, as the bare bands' conductivity masses, averaged over each edge's carriers at 300 K", "program": "The DFT code and BoltzTraP2 26.3.1"}, "notes": ["The layers lie in the bc plane.", "A carrier's mass is the harmonic mean over directions.", "The distance to the next band is the least at one k-point, among the states within 0.1 eV of the edge.", "A density-of-states mass gives the effective density of states at 300 K, and can lie under the conductivity mass where a band isn't parabolic.", "Values are capped at 50 mₑ. A heavier mass is only rough, and the interpolation's noise can make it far too light.", "In reality an actinide's 5f bands are much changed by spin–orbit coupling and by correlation, which are left out, so the figures for any edge that is made of them are only a rough guide.", "Coordinates of k are in the reciprocal axes of the conventional cell.", "The remaining notes are on the crystal's structure and ground state.", "Where empty 5f levels set the gap, that in r²SCAN+rVV10 can be far narrower than a hybrid functional's, and we haven't tested it against measurement.", "With spin–orbit coupling a gap in r²SCAN+rVV10 is usually too narrow, so it needn't be nearer the real one than the gap without."], "caution": "Some of these results are doubtful; see the notes after them.", "structure": {"cell": {"a": 19.974, "b": 6.759, "c": 13.601, "beta": 123.8}, "sites": [["U", "8f", 0.1308, 0.0913, 0.4955], ["C", "8f", 0.0986, 0.4924, 0.1284], ["C", "8f", 0.1121, 0.387, 0.7885], ["C", "8f", 0.1204, 0.2376, 0.7266], ["C", "8f", 0.1227, 0.4038, 0.9036], ["C", "8f", 0.1343, 0.0244, 0.742], ["O", "8f", 0.0247, 0.0644, 0.4069], ["O", "8f", 0.1143, 0.4246, 0.4321], ["O", "8f", 0.1347, 0.0675, 0.3233], ["O", "8f", 0.1394, 0.2528, 0.9678], ["O", "8f", 0.1435, 0.0592, 0.1672], ["O", "8f", 0.2366, 0.1176, 0.5841], ["N", "8f", 0.0976, 0.4462, 0.2229], ["N", "8f", 0.1121, 0.3159, 0.6276], ["H", "8f", 0.0918, 0.3851, 0.0652], ["H", "8f", 0.0998, 0.3055, 0.2528]], "relaxed_in": "r²SCAN+rVV10", "starting_structure": "a measured one from the Crystallography Open Database"}, "values": {"electron_mass_mₑ": 12, "electron_masses_by_direction_mₑ": {"along b": 6.6, "along c": 11, "normal to the bc plane": "over 50"}, "electron_mass_within_layers_mₑ": 8.2, "electron_density_of_states_mass_mₑ": 13, "effective_density_of_conduction_states_at_300_K_per_cm3": 1.1e+21, "conduction_bottom_at": "zone-boundary point k = (1, 0, 0)", "distance_to_the_next_conduction_band_eV": 0.0, "hole_mass_mₑ": 31, "hole_masses_by_direction_mₑ": {"along c": 12, "along b": "over 50", "normal to the bc plane": "over 50"}, "hole_mass_within_layers_mₑ": 22, "hole_density_of_states_mass_mₑ": 17, "effective_density_of_valence_states_at_300_K_per_cm3": 1.7e+21, "valence_top_at": "zone-boundary point k = (1, 0, 0)", "distance_to_the_next_valence_band_eV": 0.0}, "ground_state": {"method": "r²SCAN+rVV10", "program": "dft", "energy_above_hull_meV_per_atom": 121, "magnetic_order": "none"}, "notes_on_the_results": {"notes": ["Electrons, whose edge lies at the zone-boundary point k = (1, 0, 0): 6.59 mₑ along b, 10.8 along c and 1100 normal to the bc plane, with a harmonic mean of 12.2. Within the layers the mass runs from 6.59 mₑ along b to 10.8 along c, with a harmonic mean of 8.20. Their density-of-states mass, with all bands and valleys, is 12.6 mₑ. At the edge's own wavevector, the next band lies 0.02 eV higher. Among the states within 0.1 eV of the edge, that vertical distance falls to zero.", "Holes, whose edge lies at the zone-boundary point k = (1, 0, 0): 11.8 mₑ along c, 140 along b and 310 normal to the bc plane, with a harmonic mean of 31.4. Within the layers the mass runs from 11.8 mₑ along c to 140 along b, with a harmonic mean of 21.7, or 19.1 with the heavier counted as 50. Their density-of-states mass, with all bands and valleys, is 16.6 mₑ. At the edge's own wavevector, the next band lies 0.09 eV lower. Among the states within 0.1 eV of the edge, that vertical distance falls to zero.", "With spin–orbit coupling the valence top is at Γ, so the holes' masses may differ from these.", "The remaining notes are on the crystal's structure and ground state.", "The ground state's band edges weren't searched for again with spin–orbit coupling, so its gap with that may be too wide."], "on_the_method": {"known_error": "We have no test on bands as narrow as its electrons' and holes', whose masses depend strongly on the functional, and whose real carriers often hop as small polarons."}}, "run_times": {"this_property": ["r²SCAN+rVV10 single point with band energies, 5 runs (64 atoms, 24 k-points): from 21 s (bands at 23 k-points) to 2.7 min (bands at 320 k-points) on 16 vCPUs (AMD EPYC), summing to 6.6 min.", "BoltzTraP2, band interpolation and Boltzmann transport (64 atoms, 20 bands, 235 irreducible k-points): 7 s on 4 vCPUs (AMD EPYC).", "Together these used 1.8 vCPU-hours."]}}